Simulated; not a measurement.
{"fragment": "RuCl(CO)2", "formula": "RuC2O2Cl", "face": "Ru(0001)", "about": "Part of a network of reactions for the thermal atomic layer deposition of Ru on itself. The slab was cut from the crystal at rev-vdW-DF2's lattice (a = 2.711, c = 4.276 Å), and is 6.4 Å thick, with its lowest 50% of atoms held. In rev-vdW-DF2's tests of this slab with Cl, CO and an adatom, a finer k-mesh than the energies' moved an energy of adsorption by up to 0.01 eV (0.5%), a wider cell (where the site was the same) by 0.01 eV (0.6%), and more held layers by 0.07 eV (3.3%), where the percentages are of those energies' mean size.", "method": "Plane-wave PAW DFT. rev-vdW-DF2 made the structures and vibrations, from starts that learned potentials proposed, and r²SCAN+rVV10, optB88-vdW and RPBE are single points on those structures. optB88-vdW is close kin to rev-vdW-DF2, so their agreement shows little, and RPBE has no dispersion, so it binds large fragments too weakly. A star marks what is adsorbed. Each fragment is alone in its cell on a clean face, where a film that grows is crowded and rough. Energies are electronic, with no zero-point energy unless they say so. The slab is Ru64, with its lowest 32 atoms held, in a cell of 1.02 nm² by 25 Å, with a dipole correction. Its k-mesh is 2×2 shifted for structures and 3×3 shifted for energies, which are extrapolated from a Gaussian smearing of 0.2 eV. Each energy had a search for lower electronic states. rev-vdW-DF2's also tested for a magnet, and the other methods have spin only where it found one. Free molecules and solids were relaxed in rev-vdW-DF2 too, in cells and meshes of their own, and each method has one cutoff for them and the slab. Atoms count as bonded within 1.22 times the sum of their covalent radii plus 0.1 Å, and hollows of different stacking aren't told apart. Wavenumbers are with the slab held still, so by the reduced mass the stretch of a bond to one of its atoms is too low, by up to about half where that atom is much the lighter.", "search": "The learned potential PET-MAD relaxed 112 starts, which were made by docking it at random sites. It then tried 96 changes to the lowest. Another learned potential relaxed 144 more starts. DFT relaxed 5 of the proposed structures.", "known_errors": ["Against 9 binding energies of H, O and small molecules on Ru, Rh and Ir, derived from measurements, the mean absolute error was 0.33 eV (29% of the mean size) in rev-vdW-DF2, 0.49 (43%) in r²SCAN+rVV10, 0.33 (29%) in optB88-vdW and 0.29 (25%) in RPBE. In rev-vdW-DF2, all of them were too strong. RPBE's error is mostly that of NH₃ and two alkanes, which it binds too weakly or not at all. In rev-vdW-DF2, 7 differences between them of over 0.2 eV (0.61 on average) were 25% off, and 100% had the right sign. So rev-vdW-DF2 missed our pass mark (0.2 eV and 25%, with differences under 50% off and 85% right in sign). Trends between faces are barely tested. No measured case had a halogen, a precursor or a large ligand, or was on Mo or a compound.", "In all 26 whole reactions that were checked against tabulated enthalpies (of metal halides, carbonyls and RuO₄), all four methods put the way from the gaseous precursor to the film too far uphill, by a mean 1.6 to 1.9 eV a molecule (47% to 57% of the mean size). Their spread doesn't show this error, and how it's shared among the steps is unknown.", "A random 75 early fragments were searched again, about three times as hard and from another seed. In rev-vdW-DF2 that found a state over 0.1 eV lower (3% of a mean formation energy) in 6 of them, by at most 0.8 eV. The larger ones among them had had about 50 to 65 starts on PET-MAD, where later ones have 112."], "first_starts_that_became_something_else_on_PET-MAD": {"Ru(CO)2* + Cl*": 5}, "formation_energy_eV": {"reaction": "Ru(solid) + 2 CH4(g) + 2 H2O(g) + HCl(g) → RuCl(CO)2* + 6.5 H2(g)", "rev-vdW-DF2": 1.56, "r²SCAN+rVV10": 1.72, "optB88-vdW": 1.33, "RPBE": 2.77, "range": "1.44 eV, 78% of their mean size (0.39 eV without RPBE)", "signs": "agree"}, "in_rev-vdW-DF2": {"bonded": "Ru to 3 Ru; C to 1 Ru (×2); Cl to 1 Ru", "bonds_to_the_slab_Å": {"Ru1–Ru(s)": [2.46, 2.61, 2.73], "C2–Ru(s)": [2.07], "C4–Ru(s)": [1.99], "Cl6–Ru(s)": [2.48]}, "own_bonds_Å": {"Ru1–C2": 2.0, "C2–O3": 1.18, "Ru1–C4": 2.03, "C4–O5": 1.19, "Ru1–Cl6": 2.45}, "bader_charge_e": -0.73, "bader_charges_e": {"Ru1": 0.47, "C2": 0.7, "O3": -1.08, "C4": 0.74, "O5": -1.08, "Cl6": -0.47}, "work_function_eV": {"clean": 5.3, "with_it": 5.61}, "d_band_centre_of_the_bonded_atoms_when_clean_eV": -1.46, "largest_move_of_a_slab_atom_Å": 0.13, "wavenumbers_cm-1": "46 58 74 90 108 161 175 193 196 237 349 385 397 404 436 442 1764 1784", "poses_and_their_eV_above_it_on_the_structures_mesh": [["Ru to 3 Ru; C to 1 Ru (×2); Cl to 2 Ru", -0.01], ["Ru to 3 Ru; C to 1 Ru (×2); Cl to 1 Ru", 0.0], ["Ru to 3 Ru; C to 3 Ru; O to 1 Ru; Cl to 2 Ru", 0.05], ["Ru to 3 Ru; C to 3 Ru; O to 1 Ru; Cl to 1 Ru", 0.07], ["Ru to 3 Ru; C to 1 Ru; Cl to 1 Ru", 0.14]], "structure_Å": "Ru1 0.00 0.00 2.07; C2 0.12 1.99 2.20; O3 0.13 2.78 3.08; C4 2.00 -0.35 2.03; O5 2.74 -0.39 2.95; Cl6 -0.29 -2.40 2.44; Ru(s) -1.18 -0.45 -0.04; Ru(s) 1.63 -0.45 0.07; Ru(s) 0.20 1.91 0.13; Ru(s) 0.19 -2.80 0.05"}, "run_times": ["a search for a fragment's poses with the learned potential PET-MAD (70 atoms): 530 s on 16 vCPUs (AMD EPYC).", "relaxations with a learned potential, and not DFT (70 atoms): 25 s on one shared H100.", "rev-vdW-DF2 relaxation of a slab, 6 runs (64 to 70 atoms): 29 to 366 s each on 16 vCPUs (AMD EPYC).", "rev-vdW-DF2 single point on a slab, with a search for lower electronic states, 4 runs (64 to 70 atoms): 18 to 354 s each on 16 vCPUs (AMD EPYC).", "r²SCAN+rVV10 single point on a slab, with a search for lower electronic states, 2 runs (64 to 70 atoms): 115 to 149 s each on 16 vCPUs (AMD EPYC).", "optB88-vdW single point on a slab, with a search for lower electronic states, 2 runs (64 to 70 atoms): 35 to 74 s each on 16 vCPUs (AMD EPYC).", "RPBE single point on a slab, with a search for lower electronic states, 2 runs (64 to 70 atoms): 31 to 57 s each on 16 vCPUs (AMD EPYC).", "rev-vdW-DF2 force constants of an adsorbate by finite differences in the DFT code (70 atoms): 570 s on 16 vCPUs (AMD EPYC)."]}